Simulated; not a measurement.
{"formula": "Ca2AgNiN2", "space_group": "Pmmm", "property": "Bader charges", "method": {"name": "r²SCAN, with Bader's analysis of the density", "program": "our DFT code", "known_error": "In our tests on over 100 crystals, our DFT code's and VASP's mean charges of an element differed by 0.01 e in the median, and by about 0.3 e at most, in perchlorates, where our DFT code's match a calculation with all the electrons."}, "notes": ["Sites are numbered by element in the order of the structure's list, and are given only where an element's atoms differ by 0.05 e or more.", "A Bader charge is not an oxidation state: in a salt it's usually smaller, and in an alloy it also counts how the atoms share the space.", "Our own script averages the atoms' charges, and gives any maximum of the density on a bond between two like atoms of a non-metal or metalloid to those atoms.", "Electrons between the atoms, as in an electride, count as an atom's unless the density has a maximum there."], "structure": {"cell": {"a": 3.488, "b": 4.107, "c": 6.686}, "sites": [["Ag", "1a", 0, 0, 0], ["Ca", "2t", 0.5, 0.5, 0.2519], ["Ni", "1c", 0, 0, 0.5], ["N", "1d", 0.5, 0, 0.5], ["N", "1e", 0, 0.5, 0]], "relaxed_in": "r²SCAN", "starting_structure": "a calculated one from the Open Quantum Materials Database"}, "values": {"mean_charges_e": {"Ag": 0.12, "Ca": 1.44, "Ni": 0.08, "N": -1.54}, "charges_of_unlike_sites_e": {"N1": -1.49, "N2": -1.59}, "mean_basin_volumes_Å3": {"Ag": 21.8, "Ca": 13.0, "Ni": 18.8, "N": 14.6}}, "ground_state": {"method": "r²SCAN", "program": "our DFT code", "energy_above_hull_meV_per_atom": 127, "magnetic_order": "none"}, "run_times": {"this_property": ["Our DFT code, r²SCAN single point with Bader charges (6 atoms, 900 k-points): 23 s on 4 vCPUs (AMD EPYC)."]}}